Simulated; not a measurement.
{"material": "amorphous Al₄₈Li₃₅Si₁₇ oxide", "family": "silicate glasses and oxynitrides", "design": {"base": "Al", "second": "Li", "second_percent": 35, "third": "Si", "third_percent": 17, "fourth": null, "fourth_percent": 0, "nitrogen": 0}, "nominal_atomic_percent": {"Al": 21.48, "Li": 15.66, "O": 55.26, "Si": 7.61}, "method": "One cell of this glass, which learned potentials quenched from the melt and DFT then relaxed. One cell's values scatter about the glass's. Springs kept the hot anions from pairing. So fast a quench leaves more disorder than a real glass has, and the composition may really crystallise or unmix. VASP then calculated the cells in r²SCAN+rVV10 at one k-point, without spin. A cell counts as relaxed if no force is over 0.15 eV/Å. A learned potential proposes how the ions follow a strain or a field, and directions in which it slides are pinned. That can leave one cell's modulus a fifth too high. The moduli are Voigt's averages, an upper bound. Neighbours are counted within 1.32 times the cation's usual distance to its three nearest anions, and their means are over the cations. The mean bond length averages each kind of bond's median. The formation energy is from the elements' crystals and molecules, whose runs had their own cutoff and k-meshes, with no correction. The electrons' responses are plain r²SCAN's. The spectrum is of independent electrons on a finer mesh, with the empty bands raised by HSE06's shift. Tauc's line is fitted where α is 30,000 to 200,000 per cm, and no gap is given where it ends well below the cells' lowest transitions. The index is at 633 nm, from ε∞ in a finite field, with that spectrum's dispersion.", "check_against_measurements": {"summary": "Against measurements on dense films and bulk glasses of oxides and oxynitrides, this method's mean error, and its root-mean-square error in a change, were: density 1% low and 5% (45 cases); Young's modulus 18% low and 21% (29 cases); index 1% high and 3% (34 cases); dielectric constant κ 3% low and 37% (76 cases); Tauc gap 13% low and 23% (31 cases, and 1 with no value). Over amorphous materials of all sorts, they were 1% high and 2% for 50 bond lengths, and 1% high and 13% for 53 coordination numbers. No formation energy or thermal conductivity was compared.", "properties": {"density": {"bar": "met", "least_change_taken_as_resolved": "12%"}, "Young's modulus": {"bar": "missed, with an error in a change of 21% (23% among films), against a bar of 11% and 64% for predicting no change", "least_change_taken_as_resolved": "26%"}, "refractive index": {"bar": "missed, with an error in a change of 4.1% among films, against a bar of 3.5% and 19% for predicting no change", "least_change_taken_as_resolved": "7%"}, "dielectric constant κ": {"bar": "missed, with an error in a change of 37% (45% among films), against a bar of 15% and 90% for predicting no change", "least_change_taken_as_resolved": "57%"}, "Tauc gap": {"bar": "missed, with an error in a change of 23%, against a bar of 9% and 39% for predicting no change", "least_change_taken_as_resolved": "26%"}, "mean bond length": {"bar": "missed, with an error in a change of 2.7% among films, against a bar of 2% and 22% for predicting no change", "least_change_taken_as_resolved": "4%"}, "mean coordination number": {"bar": "missed, with an error in a change of 13% (15% among films), against a bar of 10% and 69% for predicting no change", "least_change_taken_as_resolved": "17%"}}}, "atoms_in_the_cell": {"Al": 22, "Li": 16, "O": 55, "Si": 7}, "density_g_per_cm3": 2.588, "youngs_modulus_gpa": 102.48, "mean_coordination": 3.956, "mean_bond_length_angstrom": 1.837, "formation_energy_ev_per_atom": -2.951, "static_dielectric_constant": 7.768, "refractive_index": 1.598, "tauc_gap_ev": 5.702, "bulk_modulus_gpa": 65.955, "shear_modulus_gpa": 41.288, "electronic_dielectric_constant": 2.515, "hse06_gap_between_levels_at_gamma_ev": 4.582, "failures": [], "structure_from_the_learned_potential": {"cubic_cell_side_angstrom": 10.478, "positions_angstrom": {"Al": [[0.425, 4.295, 4.599], [5.501, 2.566, 8.762], [3.318, 7.701, 0.101], [0.289, 2.044, 2.582], [4.18, 1.171, 6.423], [1.993, 10.443, 0.991], [8.52, 8.252, 0.623], [8.132, 8.829, 3.291], [10.352, 7.863, 7.218], [10.089, 4.81, 7.732], [7.915, 2.886, 1.592], [3.309, 5.179, 3.759], [7.377, 1.335, 6.686], [5.829, 7.097, 1.857], [7.262, 7.319, 6.812], [3.645, 9.207, 2.914], [0.836, 8.661, 4.499], [3.746, 0.075, 9.137], [5.69, 7.745, 9.587], [9.31, 0.243, 0.66], [8.555, 2.358, 9.149], [7.872, 4.295, 5.367]], "Li": [[9.007, 9.597, 5.497], [1.442, 2.234, 8.94], [2.21, 9.216, 6.895], [7.515, 4.984, 9.588], [5.918, 6.704, 4.694], [7.918, 1.606, 4.036], [9.039, 6.747, 4.927], [1.537, 7.383, 2.084], [0.836, 9.236, 9.627], [4.82, 4.784, 0.26], [2.851, 6.454, 5.962], [3.38, 2.0, 3.283], [3.529, 4.048, 6.45], [4.978, 1.325, 1.117], [0.249, 6.53, 10.008], [5.236, 5.493, 8.42]], "O": [[1.21, 4.29, 8.288], [0.381, 0.602, 1.534], [8.874, 0.4, 6.806], [5.558, 5.352, 1.949], [0.442, 9.496, 7.792], [9.669, 8.325, 3.966], [7.479, 10.076, 4.392], [0.401, 4.881, 0.711], [10.104, 6.49, 8.233], [3.496, 5.398, 7.729], [3.312, 0.325, 2.094], [4.776, 9.743, 4.117], [9.455, 9.3, 10.072], [2.132, 8.508, 3.417], [2.487, 5.507, 2.181], [4.313, 8.036, 1.764], [6.848, 7.766, 0.455], [0.738, 10.377, 4.924], [4.165, 6.365, 4.598], [0.634, 2.435, 4.343], [9.504, 6.909, 1.207], [1.166, 7.758, 5.999], [0.873, 1.517, 6.892], [6.129, 8.342, 5.939], [2.047, 4.725, 4.935], [4.618, 6.518, 10.19], [8.382, 9.644, 1.778], [6.207, 2.703, 1.991], [8.882, 3.964, 8.646], [3.494, 10.419, 7.409], [7.107, 1.812, 8.316], [6.936, 7.576, 3.16], [5.872, 0.534, 6.077], [4.34, 8.931, 9.587], [6.611, 7.013, 8.356], [7.747, 2.603, 5.633], [4.571, 2.637, 7.245], [10.056, 5.094, 3.228], [4.807, 1.305, 9.755], [2.948, 1.5, 5.167], [1.916, 8.691, 0.682], [10.013, 1.331, 8.992], [9.722, 4.598, 5.9], [8.328, 1.731, 0.317], [1.657, 2.966, 1.936], [7.329, 5.84, 5.903], [2.068, 6.654, 9.615], [4.33, 3.688, 3.521], [5.93, 4.062, 9.457], [2.159, 0.496, 9.811], [8.339, 4.524, 1.132], [8.807, 8.047, 6.478], [9.066, 2.277, 2.739], [7.08, 4.305, 3.797], [2.807, 4.243, 10.287]], "Si": [[6.024, 9.672, 5.081], [1.895, 4.384, 1.177], [5.791, 4.047, 2.882], [10.256, 0.499, 7.627], [9.613, 5.348, 1.675], [1.351, 1.315, 5.341], [2.436, 5.216, 8.904]]}}, "structure_relaxed_by_dft": {"cubic_cell_side_angstrom": 10.455, "positions_angstrom": {"Al": [[0.428, 4.289, 4.592], [5.49, 2.555, 8.745], [3.309, 7.676, 0.107], [0.283, 2.032, 2.584], [4.174, 1.165, 6.405], [1.983, 10.423, 0.99], [8.491, 8.234, 0.607], [8.123, 8.818, 3.274], [10.334, 7.841, 7.202], [10.066, 4.794, 7.71], [7.885, 2.874, 1.598], [3.298, 5.192, 3.744], [7.364, 1.324, 6.679], [5.819, 7.084, 1.866], [7.267, 7.309, 6.806], [3.641, 9.177, 2.909], [0.841, 8.639, 4.49], [3.734, 0.072, 9.113], [5.671, 7.724, 9.564], [9.288, 0.245, 0.629], [8.525, 2.354, 9.141], [7.861, 4.285, 5.364]], "Li": [[9.032, 9.611, 5.466], [1.458, 2.25, 8.929], [2.221, 9.167, 6.89], [7.506, 5.012, 9.55], [5.926, 6.685, 4.692], [7.873, 1.599, 4.031], [9.004, 6.73, 4.88], [1.489, 7.377, 2.075], [0.844, 9.198, 9.605], [4.817, 4.764, 0.256], [2.852, 6.445, 5.952], [3.37, 1.992, 3.272], [3.489, 4.018, 6.414], [4.961, 1.301, 1.128], [0.239, 6.517, 9.99], [5.235, 5.475, 8.378]], "O": [[1.209, 4.274, 8.263], [0.372, 0.599, 1.529], [8.864, 0.407, 6.805], [5.55, 5.343, 1.939], [0.459, 9.469, 7.776], [9.66, 8.309, 3.938], [7.47, 10.058, 4.38], [0.393, 4.864, 0.702], [10.074, 6.473, 8.218], [3.487, 5.394, 7.689], [3.303, 0.321, 2.092], [4.767, 9.725, 4.109], [9.421, 9.273, 10.021], [2.129, 8.487, 3.407], [2.475, 5.502, 2.166], [4.31, 8.018, 1.752], [6.82, 7.747, 0.461], [0.724, 10.355, 4.923], [4.167, 6.386, 4.557], [0.632, 2.438, 4.343], [9.477, 6.896, 1.2], [1.171, 7.728, 5.985], [0.875, 1.526, 6.897], [6.125, 8.32, 5.937], [2.046, 4.735, 4.927], [4.6, 6.492, 10.15], [8.364, 9.627, 1.759], [6.179, 2.693, 2.0], [8.862, 3.951, 8.622], [3.485, 10.391, 7.386], [7.085, 1.791, 8.309], [6.933, 7.56, 3.159], [5.86, 0.532, 6.07], [4.325, 8.908, 9.561], [6.624, 6.992, 8.354], [7.722, 2.597, 5.629], [4.553, 2.631, 7.234], [10.031, 5.091, 3.228], [4.795, 1.299, 9.737], [2.942, 1.502, 5.158], [1.911, 8.67, 0.683], [9.989, 1.321, 9.009], [9.702, 4.577, 5.89], [8.287, 1.721, 0.323], [1.652, 2.954, 1.937], [7.33, 5.83, 5.903], [2.062, 6.641, 9.593], [4.304, 3.694, 3.519], [5.935, 4.05, 9.43], [2.148, 0.492, 9.785], [8.31, 4.508, 1.13], [8.799, 8.047, 6.452], [9.04, 2.273, 2.745], [7.06, 4.303, 3.799], [2.803, 4.223, 10.256]], "Si": [[6.016, 9.649, 5.075], [1.889, 4.368, 1.169], [5.77, 4.045, 2.886], [10.243, 0.494, 7.637], [9.583, 5.334, 1.673], [1.345, 1.316, 5.344], [2.436, 5.206, 8.876]]}}, "run_times": ["melt and quench on the learned potential PET-MAD-S 1.6 (with VASP's single points, to correct its pressure), 6 runs (100 to 103 atoms): 6,308 to 7,014 s each on 4 vCPUs (AMD EPYC).", "r²SCAN+rVV10 relaxation in VASP, 6 runs (100 to 103 atoms): 211 to 345 s each on 16 vCPUs (AMD EPYC).", "r²SCAN response to a field in VASP, 4 runs (100 to 103 atoms): 522 to 887 s each on 16 vCPUs (AMD EPYC, Intel Xeon).", "r²SCAN+rVV10 force constants in VASP, 4 runs (100 to 103 atoms): 385 to 610 s each on 16 vCPUs (AMD EPYC, Intel Xeon).", "r²SCAN+rVV10 elastic constants in VASP, 6 runs (100 to 103 atoms): 539 to 919 s each on 16 vCPUs (AMD EPYC, Intel Xeon).", "HSE06 levels in VASP, 4 runs (100 to 103 atoms): 106 to 130 s each on 16 vCPUs (AMD EPYC).", "r²SCAN optical spectrum in VASP, 4 runs (100 to 103 atoms): 313 to 546 s each on 16 vCPUs (AMD EPYC, Intel Xeon)."]}